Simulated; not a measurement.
{"formula": "BaLaGaO4", "space_group": "P2_12_12_1", "property": "Raman spectrum", "method": {"name": "harmonic modes at Γ, from force constants, Born charges and Raman tensors by perturbation theory in r²SCAN, with Placzek's formula for a powder's areas at 532 nm and 300 K, off resonance", "program": "The DFT code, with our own scripts for the modes, their symmetries and their areas", "known_error": "In our tests on 40 insulators, half of 110 measured Raman lines were met within 1.4%, and nine in ten within 7%; the line of largest area was the one that is measured strongest in 8 of 10 crystals (whose spectra we took from memory), and no efficiency was set against a measured one."}, "notes": ["Strongest means of largest area. Widths aren't calculated, and a narrow line may stand taller.", "Only a few kinds of bond are examined in naming a mode's motion, so it may also stretch others.", "Polar modes are given at their transverse frequencies, with only the Raman area that is scattered within about 15 cm⁻¹ of those. Their longitudinal and oblique waves scatter at other frequencies, and are left out of the lines, the total and the shares.", "The remaining notes are on the crystal's structure and ground state.", "The gap in r²SCAN is typically 20 to 30% too narrow, by our tests."], "caution": "Some of these results are doubtful; see the notes after them.", "structure": {"cell": {"a": 5.913, "b": 7.264, "c": 10.011}, "sites": [["Ba", "4a", 0.0096, 0.0812, 0.4206], ["La", "4a", 0.0146, 0.2469, 0.7997], ["Ga", "4a", 0.0143, 0.5317, 0.4158], ["O", "4a", 0.0016, 0.4007, 0.5746], ["O", "4a", 0.1474, 0.7516, 0.4633], ["O", "4a", 0.2416, 0.4421, 0.3044], ["O", "4a", 0.2456, 0.9879, 0.1808]], "relaxed_in": "r²SCAN", "starting_structure": "a measured one from the Crystallography Open Database"}, "values": {"lines_allowed_by_symmetry": 81, "strongest_line_cm-1": 183, "strongest_line_percent_of_area": 11, "strongest_line_efficiency_1e-9_per_cm_per_sr": 44, "total_efficiency_1e-9_per_cm_per_sr": 400, "lines": [{"frequency_cm-1": 56, "symmetry": "A", "area_percent_of_strongest": 40, "kinetic_energy_and_motion": "Ba 74%, O 18%"}, {"frequency_cm-1": 68, "symmetry": "B3", "area_percent_of_strongest": 20, "kinetic_energy_and_motion": "Ba 79%"}, {"frequency_cm-1": 69, "symmetry": "B1", "area_percent_of_strongest": 6, "kinetic_energy_and_motion": "Ba 75%, La 19%"}, {"frequency_cm-1": 73, "symmetry": "B1", "area_percent_of_strongest": 2, "kinetic_energy_and_motion": "Ba 59%, Ga 17%"}, {"frequency_cm-1": 75, "symmetry": "A", "area_percent_of_strongest": 11, "kinetic_energy_and_motion": "Ba 63%, La 24%"}, {"frequency_cm-1": 79, "symmetry": "B2", "area_percent_of_strongest": 9, "kinetic_energy_and_motion": "Ba 71%, O 21%"}, {"frequency_cm-1": 82, "symmetry": "B2", "area_percent_of_strongest": 6, "kinetic_energy_and_motion": "Ba 56%, La 30%"}, {"frequency_cm-1": 84, "symmetry": "A", "area_percent_of_strongest": 18, "kinetic_energy_and_motion": "Ba 61%, La 30%"}, {"frequency_cm-1": 88, "symmetry": "B3", "area_percent_of_strongest": 2, "kinetic_energy_and_motion": "Ba 81%"}, {"frequency_cm-1": 97, "symmetry": "B1", "area_percent_of_strongest": 4, "kinetic_energy_and_motion": "Ba 30%, Ga 27%, La 23%"}, {"frequency_cm-1": 98, "symmetry": "B3", "area_percent_of_strongest": 4, "kinetic_energy_and_motion": "Ba 60%, O 20%"}, {"frequency_cm-1": 99, "symmetry": "A", "area_percent_of_strongest": 18, "kinetic_energy_and_motion": "Ba 53%, La 40%"}, {"frequency_cm-1": 99, "symmetry": "B2", "area_percent_of_strongest": 12, "kinetic_energy_and_motion": "O 64%, Ba 22%; turns GaO₄ groups"}, {"frequency_cm-1": 109, "symmetry": "A", "area_percent_of_strongest": 12, "kinetic_energy_and_motion": "La 62%, O 22%"}, {"frequency_cm-1": 111, "symmetry": "B2", "area_percent_of_strongest": 2, "kinetic_energy_and_motion": "Ba 62%, La 29%"}, {"frequency_cm-1": 112, "symmetry": "A", "area_percent_of_strongest": 3, "kinetic_energy_and_motion": "La 60%, Ga 24%"}, {"frequency_cm-1": 113, "symmetry": "B1", "area_percent_of_strongest": 1, "kinetic_energy_and_motion": "Ba 65%"}, {"frequency_cm-1": 119, "symmetry": "B2", "area_percent_of_strongest": 4, "kinetic_energy_and_motion": "La 80%"}, {"frequency_cm-1": 125, "symmetry": "B3", "area_percent_of_strongest": 2, "kinetic_energy_and_motion": "La 62%, O 20%, Ga 17%"}, {"frequency_cm-1": 125, "symmetry": "A", "area_percent_of_strongest": 12, "kinetic_energy_and_motion": "O 57%, La 30%"}, {"frequency_cm-1": 131, "symmetry": "B2", "area_percent_of_strongest": "<1", "kinetic_energy_and_motion": "La 81%"}, {"frequency_cm-1": 144, "symmetry": "B3", "area_percent_of_strongest": 2, "kinetic_energy_and_motion": "O 89%; turns GaO₄ groups"}, {"frequency_cm-1": 144, "symmetry": "B2", "area_percent_of_strongest": 4, "kinetic_energy_and_motion": "O 45%, Ga 21%, La 17%"}, {"frequency_cm-1": 145, "symmetry": "A", "area_percent_of_strongest": 11, "kinetic_energy_and_motion": "O 58%, Ga 28%; shifts GaO₄ groups"}, {"frequency_cm-1": 147, "symmetry": "B1", "area_percent_of_strongest": "<1", "kinetic_energy_and_motion": "O 29%, Ga 29%, La 29%"}, {"frequency_cm-1": 155, "symmetry": "B3", "area_percent_of_strongest": 4, "kinetic_energy_and_motion": "La 58%, O 29%"}, {"frequency_cm-1": 157, "symmetry": "B2", "area_percent_of_strongest": 5, "kinetic_energy_and_motion": "Ga 39%, O 34%, Ba 21%; shifts GaO₄ groups"}, {"frequency_cm-1": 162, "symmetry": "B1", "area_percent_of_strongest": 3, "kinetic_energy_and_motion": "O 72%, La 22%; turns GaO₄ groups"}, {"frequency_cm-1": 171, "symmetry": "B3", "area_percent_of_strongest": 1, "kinetic_energy_and_motion": "O 72%; turns GaO₄ groups"}, {"frequency_cm-1": 172, "symmetry": "A", "area_percent_of_strongest": 39, "kinetic_energy_and_motion": "O 64%, Ga 28%"}, {"frequency_cm-1": 173, "symmetry": "B1", "area_percent_of_strongest": 17, "kinetic_energy_and_motion": "O 44%, La 33%, Ga 22%"}, {"frequency_cm-1": 183, "symmetry": "A", "area_percent_of_strongest": 100, "kinetic_energy_and_motion": "O 63%, La 20%, Ga 15%"}, {"frequency_cm-1": 185, "symmetry": "B3", "area_percent_of_strongest": 2, "kinetic_energy_and_motion": "O 43%, Ga 37%, La 18%"}, {"frequency_cm-1": 185, "symmetry": "B1", "area_percent_of_strongest": 5, "kinetic_energy_and_motion": "O 58%, La 30%; stretches La–O"}, {"frequency_cm-1": 193, "symmetry": "B1", "area_percent_of_strongest": "<1", "kinetic_energy_and_motion": "O 61%, La 30%"}, {"frequency_cm-1": 193, "symmetry": "A", "area_percent_of_strongest": 28, "kinetic_energy_and_motion": "Ga 37%, O 36%, Ba 17%; shifts GaO₄ groups"}, {"frequency_cm-1": 197, "symmetry": "B2", "area_percent_of_strongest": 1, "kinetic_energy_and_motion": "Ga 66%, O 27%; shifts GaO₄ groups"}, {"frequency_cm-1": 200, "symmetry": "B3", "area_percent_of_strongest": 1, "kinetic_energy_and_motion": "La 38%, Ga 37%, O 21%"}, {"frequency_cm-1": 212, "symmetry": "B3", "area_percent_of_strongest": 9, "kinetic_energy_and_motion": "O 46%, Ga 39%"}, {"frequency_cm-1": 212, "symmetry": "B1", "area_percent_of_strongest": 7, "kinetic_energy_and_motion": "O 45%, La 31%"}, {"frequency_cm-1": 216, "symmetry": "B3", "area_percent_of_strongest": 1, "kinetic_energy_and_motion": "O 59%, La 35%"}, {"frequency_cm-1": 227, "symmetry": "B2", "area_percent_of_strongest": 11, "kinetic_energy_and_motion": "O 81%, Ga 16%; turns GaO₄ groups"}, {"frequency_cm-1": 229, "symmetry": "B1", "area_percent_of_strongest": 38, "kinetic_energy_and_motion": "O 73%, Ga 16%; turns GaO₄ groups"}, {"frequency_cm-1": 232, "symmetry": "A", "area_percent_of_strongest": 10, "kinetic_energy_and_motion": "O 82%; turns GaO₄ groups"}, {"frequency_cm-1": 242, "symmetry": "A", "area_percent_of_strongest": 2, "kinetic_energy_and_motion": "O 84%; bends GaO₄ groups"}, {"frequency_cm-1": 246, "symmetry": "B2", "area_percent_of_strongest": 6, "kinetic_energy_and_motion": "O 85%; turns GaO₄ groups"}, {"frequency_cm-1": 253, "symmetry": "B3", "area_percent_of_strongest": 9, "kinetic_energy_and_motion": "O 88%; bends GaO₄ groups"}, {"frequency_cm-1": 270, "symmetry": "B2", "area_percent_of_strongest": 1, "kinetic_energy_and_motion": "O 68%, Ga 30%; bends GaO₄ groups"}, {"frequency_cm-1": 271, "symmetry": "A", "area_percent_of_strongest": 26, "kinetic_energy_and_motion": "O 81%, Ga 17%; bends GaO₄ groups"}, {"frequency_cm-1": 281, "symmetry": "B1", "area_percent_of_strongest": 3, "kinetic_energy_and_motion": "O 77%; bends GaO₄ groups"}, {"frequency_cm-1": 292, "symmetry": "B3", "area_percent_of_strongest": 3, "kinetic_energy_and_motion": "O 60%, Ga 39%; bends GaO₄ groups"}, {"frequency_cm-1": 293, "symmetry": "B2", "area_percent_of_strongest": 2, "kinetic_energy_and_motion": "O 85%; bends GaO₄ groups"}, {"frequency_cm-1": 297, "symmetry": "B1", "area_percent_of_strongest": 4, "kinetic_energy_and_motion": "O 69%, Ga 30%; bends GaO₄ groups"}, {"frequency_cm-1": 311, "symmetry": "A", "area_percent_of_strongest": 26, "kinetic_energy_and_motion": "O 91%; bends GaO₄ groups"}, {"frequency_cm-1": 314, "symmetry": "B2", "area_percent_of_strongest": 3, "kinetic_energy_and_motion": "O 86%; bends GaO₄ groups"}, {"frequency_cm-1": 317, "symmetry": "B1", "area_percent_of_strongest": 4, "kinetic_energy_and_motion": "O 67%, Ga 31%; bends GaO₄ groups"}, {"frequency_cm-1": 327, "symmetry": "A", "area_percent_of_strongest": 8, "kinetic_energy_and_motion": "O 79%, Ga 20%; bends GaO₄ groups"}, {"frequency_cm-1": 332, "symmetry": "B3", "area_percent_of_strongest": 4, "kinetic_energy_and_motion": "O 87%; bends GaO₄ groups"}, {"frequency_cm-1": 360, "symmetry": "B1", "area_percent_of_strongest": 24, "kinetic_energy_and_motion": "O 90%; bends GaO₄ groups"}, {"frequency_cm-1": 361, "symmetry": "A", "area_percent_of_strongest": 7, "kinetic_energy_and_motion": "O 76%, Ga 20%; bends GaO₄ groups"}, {"frequency_cm-1": 372, "symmetry": "B3", "area_percent_of_strongest": 5, "kinetic_energy_and_motion": "O 86%; bends GaO₄ groups"}, {"frequency_cm-1": 390, "symmetry": "B2", "area_percent_of_strongest": 4, "kinetic_energy_and_motion": "O 89%; bends GaO₄ groups"}, {"frequency_cm-1": 392, "symmetry": "B3", "area_percent_of_strongest": 8, "kinetic_energy_and_motion": "O 91%; bends GaO₄ groups"}, {"frequency_cm-1": 409, "symmetry": "B2", "area_percent_of_strongest": 3, "kinetic_energy_and_motion": "O 96%; bends GaO₄ groups"}, {"frequency_cm-1": 414, "symmetry": "B1", "area_percent_of_strongest": 2, "kinetic_energy_and_motion": "O 88%; bends GaO₄ groups"}, {"frequency_cm-1": 552, "symmetry": "A", "area_percent_of_strongest": 25, "kinetic_energy_and_motion": "O 88%; stretches Ga–O antisymmetrically"}, {"frequency_cm-1": 554, "symmetry": "B1", "area_percent_of_strongest": 15, "kinetic_energy_and_motion": "O 90%; stretches Ga–O antisymmetrically"}, {"frequency_cm-1": 560, "symmetry": "B3", "area_percent_of_strongest": 6, "kinetic_energy_and_motion": "O 90%; stretches Ga–O antisymmetrically"}, {"frequency_cm-1": 561, "symmetry": "B2", "area_percent_of_strongest": 13, "kinetic_energy_and_motion": "O 92%; stretches Ga–O antisymmetrically"}, {"frequency_cm-1": 573, "symmetry": "A", "area_percent_of_strongest": 38, "kinetic_energy_and_motion": "O 86%; stretches Ga–O antisymmetrically"}, {"frequency_cm-1": 593, "symmetry": "B3", "area_percent_of_strongest": 32, "kinetic_energy_and_motion": "O 87%; stretches Ga–O antisymmetrically"}, {"frequency_cm-1": 602, "symmetry": "B2", "area_percent_of_strongest": 11, "kinetic_energy_and_motion": "O 84%, Ga 16%; stretches Ga–O antisymmetrically"}, {"frequency_cm-1": 610, "symmetry": "B1", "area_percent_of_strongest": 3, "kinetic_energy_and_motion": "O 87%; stretches Ga–O antisymmetrically"}, {"frequency_cm-1": 617, "symmetry": "A", "area_percent_of_strongest": 22, "kinetic_energy_and_motion": "O 84%, Ga 16%; stretches Ga–O antisymmetrically"}, {"frequency_cm-1": 622, "symmetry": "B1", "area_percent_of_strongest": 1, "kinetic_energy_and_motion": "O 87%; stretches Ga–O antisymmetrically"}, {"frequency_cm-1": 624, "symmetry": "B3", "area_percent_of_strongest": 3, "kinetic_energy_and_motion": "O 84%, Ga 16%; stretches Ga–O antisymmetrically"}, {"frequency_cm-1": 663, "symmetry": "B2", "area_percent_of_strongest": "<1", "kinetic_energy_and_motion": "O 90%; stretches Ga–O"}, {"frequency_cm-1": 686, "symmetry": "A", "area_percent_of_strongest": 93, "kinetic_energy_and_motion": "O 99%; stretches Ga–O symmetrically"}, {"frequency_cm-1": 686, "symmetry": "B1", "area_percent_of_strongest": 1, "kinetic_energy_and_motion": "O 99%; stretches Ga–O symmetrically"}, {"frequency_cm-1": 691, "symmetry": "B2", "area_percent_of_strongest": "<1", "kinetic_energy_and_motion": "O 95%; stretches Ga–O"}, {"frequency_cm-1": 699, "symmetry": "B3", "area_percent_of_strongest": 2, "kinetic_energy_and_motion": "O 97%; stretches Ga–O"}], "optical_modes_by_where_symmetry_allows_them": {"Raman": "21A", "Raman and infrared": "20B1 + 20B2 + 20B3"}, "mean_electronic_permittivity": 4.04}, "ground_state": {"method": "r²SCAN", "program": "dft", "energy_above_hull_meV_per_atom": 0, "magnetic_order": "none"}, "notes_on_the_results": {"notes": ["The line at 686 cm⁻¹ is 93% as strong as the strongest, so a small error could make them change places.", "In the vibration at 183 cm⁻¹, with the largest move of an atom taken as 0.1 Å, the first-order changes of length include −0.03 to +0.06 Å for La–O (2.36 to 2.81 Å long, and changing most at 2.58) and −0.07 to +0.02 Å for Ba–O (2.56 to 3.02 Å long, and changing most at 2.56).", "For the three strongest lines, the sites with at least 15% of the kinetic energy are: O2 (51%), La (20%) and Ga (15%) in the A line at 183 cm⁻¹; O3 (38%), O4 (33%) and O1 (22%) in the A line at 686 cm⁻¹; Ba (74%) in the A line at 56 cm⁻¹. An element's sites are numbered in the structure's order.", "A separate calculation of its harmonic spectrum, by frozen waves, found no imaginary mode at its own wavevectors."]}, "run_times": {"this_property": ["r²SCAN DFPT Γ-point phonons, permittivity and Born charges with their ground state (28 atoms, 24 k-points, further k-points of its own for the field's response): 3.9 min on 16 vCPUs (Intel Xeon).", "r²SCAN DFPT Raman tensors and χ⁽²⁾ with their ground state (28 atoms, 18 k-points, 60-point k-mesh for the density and further k-points of its own for the field's response): 2.4 min on 16 vCPUs (AMD EPYC).", "Together these used 1.7 vCPU-hours."]}}